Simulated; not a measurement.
{"formula": "SrPt3P", "space_group": "Cmcm", "property": "Bader charges", "method": {"name": "r²SCAN, with Bader's analysis of the density", "program": "our DFT code", "known_error": "In our tests on over 100 crystals, our DFT code's and VASP's mean charges of an element differed by 0.01 e in the median, and by about 0.3 e at most, in perchlorates, where our DFT code's match a calculation with all the electrons."}, "notes": ["Sites are numbered by element in the order of the structure's list, and are given only where an element's atoms differ by 0.05 e or more.", "A Bader charge is not an oxidation state: in a salt it's usually smaller, and in an alloy it also counts how the atoms share the space.", "Our own script averages the atoms' charges, and gives any maximum of the density on a bond between two like atoms of a non-metal or metalloid to those atoms.", "Electrons between the atoms, as in an electride, count as an atom's unless the density has a maximum there.", "The values leave out spin–orbit coupling."], "values": {"mean_charges_e": {"Sr": 1.43, "Pt": -0.53, "P": 0.15}, "charges_of_unlike_sites_e": {"Pt1": -0.71, "Pt2": -0.44}, "mean_basin_volumes_Å3": {"Sr": 16.1, "Pt": 20.8, "P": 13.6}}, "structure": {"cell": {"a": 5.721, "b": 10.698, "c": 6.012}, "sites": [["Sr", "4c", 0, 0.2471, 0.25], ["Pt", "4c", 0, 0.6837, 0.25], ["Pt", "8e", 0.2534, 0, 0], ["P", "4c", 0, 0.8932, 0.25]], "relaxed_in": "r²SCAN", "starting_structure": "a calculated one from the Alexandria database"}, "ground_state": {"method": "r²SCAN", "program": "our DFT code", "energy_above_hull_meV_per_atom": 33, "magnetic_order": "none"}, "notes_on_the_results": {"notes": ["The remaining notes are on the crystal's structure and ground state.", "The crystal lies 33 meV per atom above another structure of this formula, one from our own calculations in space group P4/nmm."]}, "run_times": {"this_property": ["Our DFT code, r²SCAN single point with Bader charges (10 atoms, 480 k-points): 70 s on 4 vCPUs (Intel Xeon)."]}}